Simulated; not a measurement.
{"formula": "TlGaSe2", "space_group": "I4/mcm", "property": "dielectric response", "method": {"name": "r²SCAN perturbation theory for the field, and r²SCAN+rVV10 finite displacements for the vibrations, at 0 K", "program": "dft", "known_error": "In our tests against measurements, in r²SCAN, electronic permittivities of main-group and closed-shell compounds were typically 4% too high (65 crystals), and static ones from 20 to 40 were 16% off (20, mostly measured at room temperature)."}, "notes": ["In our tests on crystals that have gaps under 1.5 eV and no Pb or Bi, the electronic permittivity was up to 40% off.", "The indices and the reflectance, at normal incidence, hold well below the gap and above the vibrations, and the polarisability is by Clausius and Mossotti's relation. A single permittivity is a mean over directions, and the single index and the reflectance follow from the mean electronic permittivity. The principal indices are listed lowest first, and the birefringence is their spread.", "Tensors have x along a and y in the plane of a and b, and a Born tensor is that of the atom at its site's listed position, with a row for each direction of the field.", "The listed frequencies are harmonic, at Γ and transverse, with each degenerate set given once. Stability away from Γ wasn't calculated.", "The values leave out spin–orbit coupling.", "The remaining notes are on the crystal's structure and ground state.", "The measured crystal that matches it was made under high pressure, and may be only metastable at normal pressure.", "Without spin–orbit coupling, a narrow gap in r²SCAN+rVV10 of a compound of Sb, Te, Hg or Tl can be too wide as well as too narrow.", "With spin–orbit coupling a gap in r²SCAN+rVV10 is usually too narrow, so it needn't be nearer the real one than the gap without."], "caution": "Some of these results are doubtful; see the notes after them.", "values": {"static_permittivity": 30.5, "electronic_permittivity": 8.49, "ionic_permittivity": 22.0, "refractive_index": 2.91, "principal_refractive_indices": [2.856, 2.856, 3.027], "birefringence": 0.171, "reflectance_below_the_gap": 0.239, "electronic_polarisability_Å3_per_formula_unit": 17.6, "static_permittivity_tensor": [[18.7, 0, 0], [0, 18.7, 0], [0, 0, 53.9]], "electronic_permittivity_tensor": [[8.16, 0, 0], [0, 8.16, 0], [0, 0, 9.16]], "born_charges_e": [{"site": "Tl", "mean": 2.39, "tensor": [[2.54, 0, 0], [0, 2.54, 0], [0, 0, 2.08]]}, {"site": "Ga", "mean": 2.57, "tensor": [[1.94, 0, 0], [0, 1.94, 0], [0, 0, 3.82]]}, {"site": "Se", "mean": -2.48, "tensor": [[-2.24, -0.13, 0], [-0.13, -2.24, 0], [0, 0, -2.95]]}], "infrared_active_frequencies_cm-1": [22, 53, 114, 212, 238], "permittivity_that_each_adds": [13.5, 5.38, 0.96, 1.46, 0.71], "other_optical_frequencies_cm-1": [19, 58, 86, 99, 109, 152, 168, 197, 199, 276], "highest_polar_longitudinal_frequency_cm-1": 259}, "measured": ["Measured on TlGaSe2 (C2/c): electronic permittivity 7.84 (in the basal plane, 300 K, Wemple-DiDomenico fit to the visible and near-infrared index).", "Measured on TlGaSe2 (C2/c): refractive index 2.9 (single crystal, at 633 nm, light polarisation listed as parallel, [001] acoustic wave).", "Measured on TlGaSe2 (C2/c): static permittivity 16 (single crystal, along c, approximate, weakly dependent on temperature and frequency)."], "structure": {"cell": {"a": 8.025, "c": 6.42}, "sites": [["Tl", "4a", 0, 0, 0.25], ["Ga", "4b", 0, 0.5, 0.25], ["Se", "8h", 0.1613, 0.6613, 0]], "relaxed_in": "r²SCAN+rVV10", "starting_structure": "a measured one from the Crystallography Open Database"}, "ground_state": {"method": "r²SCAN+rVV10", "program": "dft", "energy_above_hull_meV_per_atom": 0, "magnetic_order": "none"}, "notes_on_the_results": {"notes": ["The least direct gap is only 0.74 eV in r²SCAN+rVV10, whose gaps are usually too narrow, so the electronic permittivity and the figures that grow with it may be too large. In our tests r²SCAN's ε∞ was 7% above measurement in GaAs, but 29% in Cu₂O, whose band edge has d states.", "Of the 22.0 that the ions add to the mean permittivity, 13.5 comes from the vibration at 22 cm⁻¹ (kinetic energy 53% Tl, 33% Se and 15% Ga) and 5.38 from that at 53 cm⁻¹ (50% Tl, 32% Se and 18% Ga). The polar vibrations' mean frequency, weighted by what each adds and taken over inverse squares, is 27 cm⁻¹.", "The lowest optical vibration's kinetic energy is 100% Tl, and the highest one's 65% Ga and 35% Se.", "The lowest frequency is too near zero to tell whether the crystal would distort, since for such a vibration a real one under 20 cm⁻¹ can't be told from an imaginary one.", "The structure's symmetry forbids piezoelectricity."]}, "run_times": {"this_property": ["r²SCAN+rVV10 finite-difference Γ-point phonons with their ground state, 2 runs (8 atoms): 34 s (192 k-points) and 2.1 min (9×9×9 k-mesh) on 16 vCPUs (AMD EPYC).", "r²SCAN DFPT permittivity and Born charges with their ground state (8 atoms, 192 k-points, 8×8×8 k-mesh for the density and further k-points of its own for the field's response): 45 s on 16 vCPUs (AMD EPYC).", "Together these used 55 vCPU-minutes."]}}